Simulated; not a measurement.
{"formula": "NiScTeO6", "space_group": "P4_2nm", "property": "magnetic ordering temperature, exchange couplings and magnons", "method": {"name": "r²SCAN+U (U = 2.4 eV on Ni) fit to collinear orders' energies, with a classical Monte Carlo", "program": "The DFT code and UppASD 6.0.2", "known_error": "On oxides and fluorides with a U it was mostly too low, and came within a quarter of the measured ordering temperature for 7 of 9 in our first test but only 1 of 11 in a second, where it gave 0.1 to 2 times the measured one, and it was far too high for a ferromagnetic iodide."}, "notes": ["These values belong to the calculated collinear order, which may well not be the real one, and another order would have others.", "The couplings are from the energies of collinear orders, with the relaxed crystal held. 14 runs were made, in cells of up to 36 atoms. The k-meshes have 50 to 100 points. The order's distortion, which is averaged out of the structure, is left out of these runs too. It lowers the calculated order, so the model can understate that order's stability and its ordering temperature.", "The model leaves out anisotropy, which can hold a collinear order against a small gain.", "The Curie–Weiss temperature is much rougher than an ordering temperature, and can have the wrong sign where couplings compete.", "A coupling's neighbours are the number of such pairs that an atom of its first site has, on average.", "With the same couplings, quantum spins S would have mean-field and Curie–Weiss temperatures (S + 1)/S times as large as these classical ones.", "With a U the couplings and magnons may still be too strong. Classical spins order too low, which can hide that in the temperature.", "The values leave out spin–orbit coupling.", "The remaining notes are on the crystal's structure and ground state.", "In our tests on oxides, the gap in r²SCAN with a U missed measured ones by 0.5 eV on average, and was about as often too wide as too narrow.", "r²SCAN+U can choose the wrong magnetic order, or give one to a crystal that really has none."], "caution": "Some of these results are doubtful; see the notes after them.", "values": {"neel_temperature_K": null, "mean_field_temperature_K": null, "curie_weiss_temperature_K": -12, "model_keeps_the_order": false, "magnon_bandwidth_meV": null, "mean_spins_with_what_they_induce_μB": {"Ni": 1.0}, "chief_couplings": [{"pair": "Ni–Ni", "distance_Å": 4.69, "neighbours": 4, "spins": "half opposed", "J_meV": 0.36}, {"pair": "Ni–Ni", "distance_Å": 5.61, "neighbours": 4, "spins": "half opposed", "J_meV": 2.01}, {"pair": "Ni–Ni", "distance_Å": 5.61, "neighbours": 4, "spins": "half opposed", "J_meV": -0.33}, {"pair": "Ni–Ni", "distance_Å": 6.63, "neighbours": 2, "spins": "opposed", "J_meV": -5.62}]}, "structure": {"cell": {"a": 4.691, "c": 9.043}, "sites": [["Ni", "2a", 0, 0, 0], ["Sc", "2a", 0, 0, 0.3303], ["Te", "2a", 0, 0, 0.6648], ["O", "4c", 0.1815, 0.1815, 0.8337], ["O", "4c", 0.1949, 0.1949, 0.5119], ["O", "4c", 0.2046, 0.2046, 0.1621]], "relaxed_in": "r²SCAN+U (U = 2.4 eV on Ni)", "starting_structure": "a calculated one from the Alexandria database"}, "ground_state": {"method": "r²SCAN+U", "program": "dft", "energy_above_hull_meV_per_atom": 93, "magnetic_order": "antiferromagnetic"}, "notes_on_the_results": {"notes": ["They are fitted to E = −Σ J e·e over pairs of unit vectors, so a positive J favours parallel spins. There are 5 couplings, out to 9.0 Å, which take in those of longer bonds. Of the couplings, 1 is too small to tell from none, and taken as none. The fit has no separate term for 3 bonds within that reach. The fit misses the energies by 0.16 meV per spin, where those energies span 17 meV per spin.", "All of one atom's couplings add up to: Ni +11.2 meV. In such a sum each counts as positive where it favours this order. In the model, parallel spins lie 7.2 meV per spin above this order, with the structure held.", "Cooled in UppASD, the model ends in a spiral or canted state, 0.47 meV per spin below this order. That gain is 7.6% of the cooled state's energy. In that state the Ni–Ni pairs at 5.61 Å that are opposed in this order have a mean cosine of 0.00, and the Ni–Ni pairs at 5.61 Å that are parallel in this order have a mean cosine of 0.00.", "In a classical Monte Carlo (UppASD) the cooled state orders at 8.9 K, against 47 K in mean field. Since that state isn't the collinear order that was calculated, neither of its temperatures is given as a value.", "The remaining notes are on the crystal's structure and ground state.", "In its magnetic order, a distortion strains the crystal by up to 0.9% and shifts atoms by up to 0.05 Å, which is averaged out in the structure that is given.", "The ground state's band edges weren't searched for again with spin–orbit coupling, so its gap with that may be too wide."]}, "run_times": {"this_property": ["r²SCAN+U single point, 12 runs (36 atoms, spin-polarised): from 46 s (50 k-points) to 80 s (54 k-points) on 16 vCPUs (AMD EPYC), summing to 12 min.", "r²SCAN+U single point, 2 runs (18 atoms, 100 k-points, spin-polarised): 53 to 65 s each on 4 vCPUs (AMD EPYC).", "UppASD, classical Heisenberg Monte Carlo temperature scan with the model's ground state (4 spins and 28 couplings per cell, supercells of some thousands of spins): 38 s on 16 vCPUs (AMD EPYC).", "Together these used 3.5 vCPU-hours."]}}